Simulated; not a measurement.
{"formula": "La4Ru2Sn", "space_group": "Cc", "property": "plasma frequency and Fermi velocity", "method": {"name": "r²SCAN", "program": "The DFT code and BoltzTraP2 26.3.1", "known_error": "In our tests on 28 metals, its plasma frequencies missed the measured ones by 13% in the median and were mostly too high, most of all in the magnets Fe and FeSn, at 1.7 and 2.6 times the measured."}, "notes": ["BoltzTraP2 interpolated the bands from 412 irreducible k-points. The sums over the Fermi surface are at 300 K, without spin–orbit coupling. The plasma frequency is Drude's, unscreened. All electrons are taken to have one mean free path λ, which isn't calculated. Correlations that make electrons heavier are left out."], "values": {"plasma_frequency_eV": 0.84, "rms_fermi_velocity_1e5_m_per_s": 1.67, "resistivity_times_mean_free_path_1e-16_ohm_m2": 126, "lowest_plasma_frequency_eV": 0.75, "highest_plasma_frequency_eV": 0.99, "resistivity_times_mean_free_path_along_best_axis_1e-16_ohm_m2": 97.2, "resistivity_times_mean_free_path_along_worst_axis_1e-16_ohm_m2": 149}, "structure": {"cell": {"a": 8.8, "b": 15.772, "c": 6.984, "beta": 124.99}, "sites": [["La", "4a", 0, 0.0427, 0], ["La", "4a", 0.0043, 0.4307, 0.2989], ["La", "4a", 0.1127, 0.2048, 0.6102], ["La", "4a", 0.2872, 0.2279, 0.2461], ["Ru", "4a", 0.3226, 0.0963, 0.9731], ["Ru", "4a", 0.4123, 0.3342, 0.6515], ["Sn", "4a", 0.1908, 0.3855, 0.8801]], "relaxed_in": "r²SCAN", "starting_structure": "a calculated one from the Alexandria database"}, "ground_state": {"method": "r²SCAN", "program": "dft", "energy_above_hull_meV_per_atom": 71, "magnetic_order": "none"}, "notes_on_the_results": {"notes": ["The plasma frequency is 0.99 eV at 15° from c, 0.77 at 15° from the normal to the bc plane and 0.75 along b, with a root mean square of 0.84. On their own k-mesh, these sums have 0.27 states per eV and atom at the Fermi level.", "The resistivity times λ is 97.2 × 10⁻¹⁶ Ω m² at 16° from c, 148 along b and 149 at 16° from the normal to the bc plane, with a harmonic mean of 126."]}, "run_times": {"this_property": ["r²SCAN single point with band energies, 5 runs (14 atoms, 128 k-points): from 28 s (bands at 64 k-points) to 82 s (bands at 412 k-points) on 16 vCPUs (AMD EPYC), summing to 5.2 min.", "BoltzTraP2, band interpolation and Boltzmann transport, 3 runs (14 atoms, 7 bands): from 2 s (64 irreducible k-points) to 4 s (412 irreducible k-points) on 4 vCPUs (AMD EPYC), summing to 9 s.", "Together these used 84 vCPU-minutes."]}}